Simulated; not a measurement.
{"formula": "UPu2S5", "space_group": "Pnma", "property": "a calculation that gave no result", "of": {"calculation": "harmonic phonons", "settings": {"functional": "r2SCAN", "listed": true}}, "method": {"name": "harmonic phonons, for the crystal as relaxed in r²SCAN", "program": "dft"}, "notes": ["The remaining notes are on the crystal's structure and ground state.", "A partly filled 5f shell has several states in r²SCAN, and a calculation can end in one that is up to 0.1 eV per atom above the lowest, with another gap and another ranking of the magnetic orders.", "The ground state's moments on uranium and plutonium are the spins alone, without the orbital moments that spin–orbit coupling brings. The real moments on uranium and plutonium, and their order, may be quite different, or they may vanish.", "r²SCAN puts the filled 5f levels of uranium and plutonium too high and the empty ones too low, which can close a gap, and then makes its magnetic order unreliable.", "r²SCAN can give a metal moments that are too large, or that the real one lacks, and can choose the wrong order."], "structure": {"cell": {"a": 11.801, "b": 8.042, "c": 7.437}, "sites": [["U", "4c", 0.0095, 0.25, 0.0711], ["Pu", "8d", 0.1753, 0.002, 0.528], ["S", "4c", 0.0015, 0.25, 0.4574], ["S", "4c", 0.1881, 0.25, 0.8345], ["S", "4c", 0.2856, 0.25, 0.3049], ["S", "8d", 0.0965, 0.5425, 0.1648]], "relaxed_in": "r²SCAN", "starting_structure": "a calculated one from the Materials Project"}, "ground_state": {"method": "r²SCAN", "program": "dft", "energy_above_hull_meV_per_atom": 0, "magnetic_order": "ferromagnetic"}, "notes_on_the_results": {"notes": ["It was stopped before it finished.", "The remaining notes are on the crystal's structure and ground state.", "Spin–orbit coupling takes the ground state's density of states at the Fermi level from 0.34 to 0.50 per eV per atom."]}, "run_times": {"this_calculation": ["r²SCAN single point, 10 runs (spin-polarised): from 20 min to 84 min (both of those: 32 atoms, 64 k-points) on 32 vCPUs, summing to 7.4 h.", "r²SCAN single point, 4 runs (32 atoms, 64 k-points, spin-polarised): 8.9 to 56 min each on 16 vCPUs (Intel Xeon), summing to 2.3 h.", "r²SCAN relaxation (64 atoms, 36 k-points, spin-polarised, 2 steps): 56 min on 32 vCPUs (AMD EPYC).", "r²SCAN single point, with its SCF unconverged, 137 runs (spin-polarised): from 14 min (32 atoms, 64 k-points) to 3.3 h (64 atoms, 32 k-points) on 16 vCPUs, summing to 197 h.", "Together these used 3457 vCPU-hours."]}}